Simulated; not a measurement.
{"formula": "HgV2O6", "space_group": "Pbca", "property": "relaxed structure and formation energy", "method": {"name": "r²SCAN", "program": "dft", "known_error": "On oxides and halides in our tests, it missed measured formation enthalpies by 0.07 eV per atom and volumes by 1% on average. Its competing phases and elements may have used any of our builds. Put on one zero, their energies agreed within 0.13 meV per atom in nine of ten, but about one magnetic run in fifty ended in another state."}, "notes": ["A learned potential took the relaxation's first steps, and DFT finished it. No distortion of lower symmetry was looked for, except any that an order of spins or orbitals brings, so the crystal may be unstable against one.", "The values with spin–orbit coupling rest on a further run, with no atom moved. All the others leave it out.", "The hull is built from a list of measured and predicted phases of these elements, in the same method. Most of those were relaxed by a learned potential and then loosely by DFT, which in a few left the potential's cell as it was.", "In our tests the cohesive energies of 22 transition metals missed by 0.4 eV per atom on average, and a compound carries its elements' errors in proportion.", "A label such as O1 counts that element's sites, in the structure's order.", "The formation energy is relative to solid Hg, bcc V and O₂ molecules.", "In our tests on thirteen oxides of pentavalent V, the gap in r²SCAN was from 13% narrower than the measured one to 30% wider, and more often wider."], "structure": {"cell": {"a": 4.897, "b": 14.412, "c": 5.986}, "sites": [["Hg", "4a", 0, 0, 0], ["V", "8c", 0.0373, 0.1705, 0.4398], ["O", "8c", 0.0612, 0.5967, 0.8768], ["O", "8c", 0.1625, 0.6089, 0.3226], ["O", "8c", 0.2279, 0.2477, 0.0975]], "relaxed_in": "r²SCAN", "before_relaxation": {"source": "a measured one from the Crystallography Open Database", "space_group": "Pbca", "cell": {"a": 4.937, "b": 14.456, "c": 5.897}, "sites": [["Hg", "4a", 0, 0, 0], ["V", "8c", 0.0343, 0.1714, 0.4372], ["O", "8c", 0.0654, 0.5981, 0.8743], ["O", "8c", 0.1673, 0.6072, 0.3241], ["O", "8c", 0.2139, 0.2463, 0.102]]}}, "values": {"formation_energy_eV_per_atom": -2.052, "energy_above_hull_meV_per_atom": 0, "cohesive_energy_eV_per_atom": 5.04, "band_gap_eV": 2.27, "gap_is_direct": false, "least_direct_gap_eV": 2.31, "density_g_per_cm3": 6.26, "volume_Å3_per_atom": 11.74, "magnetic_order": "none", "formation_energy_with_spin_orbit_eV_per_atom": -2.05, "band_gap_with_spin_orbit_eV": 2.25, "least_direct_gap_with_spin_orbit_eV": 2.29, "dimensions_of_bonding": 3, "is_polar": false, "nearest_neighbours_Å": {"V–O": 1.6, "Hg–O": 2.06}, "neighbours": {"Hg": "6 O (2 at 2.06 and 4 at 2.67 Å, the nearest two 180° apart) [2 more O at 2.99 Å]", "V": "6 O (5 at 1.60 to 2.05 and 1 at 2.51 Å) [VO₆ octahedron, uneven bonds, angles 67 to 104°]", "O1": "1 V at 1.60 Å and 2 Hg at 2.67 Å", "O2": "2 V at 1.86 and 2.05 Å and 1 Hg at 2.06 Å", "O3": "3 V (1 at 1.78, 1 at 1.89 and 1 at 2.51 Å, the nearest two 138° apart)"}, "shortest_distances_of_other_pairs_Å": {"V–V": 3.34, "Hg–V": 3.36, "Hg–Hg": 3.87}, "lowest_mixture_of_other_formulas": [{"formula": "Hg2V2O7", "space_group": "Pnma", "share_of_atoms": 0.611, "formation_energy_eV_per_atom": -1.761, "structure_is_from": "the Materials Project"}, {"formula": "V2O5", "space_group": "P4/n", "share_of_atoms": 0.389, "formation_energy_eV_per_atom": -2.478, "structure_is_from": "our own calculations"}], "energy_above_that_mixture_meV_per_atom": -12}, "measured": ["Measured at an unlisted temperature: a = 4.937 Å, b = 14.456 Å and c = 5.897 Å (Mormann and Jeitschko, Zeitschrift für Kristallographie - New Crystal Structures 216, 3, 2001; COD 8100905). The relaxed volume is 0.4% larger. In the measured cell, the relaxed fractional coordinates put every atom within 0.08 Å of its measured place.", "Measured: volume 11.81 Å³/atom (diffraction).", "Measured: volume 11.69 Å³/atom (293 K, diffraction)."], "notes_on_the_results": {"notes": ["Through its 6 O, Hg shares corners with 4 Hg (Hg–O–Hg 93°) and 8 V. Through its 6 O, V shares edges with 2 V, and corners with 4 Hg and 4 V (V–O–V 122 to 138°).", "The V₂O₅ in the mixture lies 12 meV per atom below a measured form, which is in space group Pmmn (COD 2020756).", "Another structure of this formula, one built by analogy with a form of CdV₂O₆, in space group C2/m, lies 1 meV per atom below the crystal, which counts as a tie, and its volume is about 14% larger.", "The relaxed crystal is itself among the listed phases, one from the Materials Project, and the Materials Project or the COD lists a sample in its space group.", "No moments survive from a start with parallel spins.", "The band gap is indirect, from Γ to the zone-boundary point k = (0, 0, 0.5). The least direct gap lies at Γ. Here k is in the reciprocal axes of the conventional cell."]}, "run_times": {"relaxation_and_ground_state": ["The learned potential PET-OMat, first guess at the structure, which DFT may not use (36 atoms): 9 s on 4 vCPUs (AMD EPYC).", "r²SCAN single point, 2 runs (36 atoms): 16 s (18 k-points) and 40 s (24 k-points, spin-polarised) on 4 vCPUs (AMD EPYC).", "r²SCAN single point (36 atoms, 100 k-points): 17 s on 16 vCPUs (AMD EPYC).", "r²SCAN relaxation (36 atoms, 24 k-points, 9 steps): 23 s on 16 vCPUs (AMD EPYC).", "r²SCAN single point with band energies, 3 runs (36 atoms, 24 k-points): from 11 s (bands at 10 k-points) to 16 s (bands at 47 k-points) on 16 vCPUs (AMD EPYC), summing to 39 s.", "r²SCAN single point with band energies (36 atoms, 24 k-points, bands at 4 k-points): 20 s on 4 vCPUs (AMD EPYC).", "r²SCAN+SOC single point with band energies (36 atoms, 18 k-points, bands at 12 k-points): 31 s on 16 vCPUs (AMD EPYC).", "Together these used 35 vCPU-minutes."]}}